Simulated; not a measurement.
{"material": "amorphous Y₀.₆B₀.₄O₁.₂₉N₀.₁₄ on 4H-SiC", "family": "amorphous insulators on GaN and silicon carbide", "design": {"channel": "4H-SiC", "host": "Y", "guest": "B", "share": 0.4, "nitrogen": 0.1}, "what": "one periodic stack of amorphous Y₀.₆B₀.₄O₁.₂₉N₀.₁₄ and 4H-SiC(0001), with two interfaces", "formula": "Y26B17C120H24N7O66Si120", "method": "Quenched from the melt with the learned potential PET-MAD, and partly relaxed in r²SCAN with the channel's inner planes held. The barriers use this stack's line-up, HSE06 edges for the channel, and dielectric-dependent PBE0 edges for the vibrating glass. The channel is two mirrored halves, whose backs are capped with hydrogen and face each other across a gap.", "check_against_measurements": {"summary": "Barriers for holes were compared with 18 photoemission values from three groups, mostly of simple oxides on GaN. A change of insulator within one group's values was 0.63 eV off, against 1.03 eV for predicting no change, but among the metal oxides alone it was hardly better than predicting no change. Barriers for electrons failed the same check (1.6 eV off, no better than no change), and oxynitrides, the interface's own dipole and the other properties are unchecked.", "properties": {"barrier for holes": {"bar": "missed, with an error in a change of 0.63 eV, where 0.5 was allowed and predicting no change gives 1.03", "least_change_taken_as_resolved": "0.65 eV"}}, "failed": {"barrier for electrons": "an error in a change of 1.63 eV, against a bar of 0.50 and 1.60 for predicting no change"}}, "known_limit": "Against 12 measured cases on GaN and SiC, ten of this method's conduction edges were within about 0.8 eV, as often high as low. MgO's was about 3 eV too low, and that of an oxide of Al and Ti 1.5 eV too high. So a change in the barrier for electrons between insulators was no better than predicting none.", "caveats": ["By our own rule, a cell is partly crystallised if its cations' strongest Bragg peak is over half a perfect crystal's. Glassy ones have 0.15 to 0.4 of it, and some lie between.", "The hybrid's gaps of these glasses can miss those of real films by about 2 eV either way. Silica's is 9.9 eV against a measured 8.9 (Afanas'ev and Stesmans, 2000), and MgO's barriers on GaN are 2.3 eV for holes and 0.1 for electrons, against a measured 1.2 and 2.8 (Supardan and colleagues, 2019)."], "quench_ps": 13.8, "partly_crystallised": false, "strongest_bragg_peak_of_the_cations": 0.217, "barriers_ev": {"electrons": 0.928, "holes": 1.932}, "r2scan_gap_at_one_k_point_ev": 2.947, "largest_force_left_ev_angstrom": 0.142, "structure_from_learned_potential": {"lattice_angstrom": [[9.228, 5.328, 0.0], [-9.228, 5.328, 0.0], [0.0, 0.0, 44.957]], "sites_fractional": [["Si", 0.9998, 0.4984, 0.612], ["Si", 0.1618, 0.8319, 0.6106], ["Si", 0.0003, 0.0034, 0.6106], ["Si", 0.17, 0.3347, 0.6101], ["Si", 0.3358, 0.6676, 0.6108], ["Si", 0.3313, 0.1635, 0.6064], ["Si", 0.4938, 0.4952, 0.6081], ["Si", 0.6669, 0.8475, 0.6101], ["Si", 0.4936, 0.001, 0.6068], ["Si", 0.6659, 0.3322, 0.6104], ["Si", 0.8291, 0.6683, 0.6116], ["Si", 0.8367, 0.1705, 0.6096], ["C", 0.166, 0.6663, 0.5972], ["C", 0.3268, 0.9959, 0.594], ["C", 0.1668, 0.1674, 0.5953], ["C", 0.3323, 0.5015, 0.5951], ["C", 0.4976, 0.8361, 0.5954], ["C", 0.5, 0.3317, 0.5949], ["C", 0.6632, 0.6707, 0.5975], ["C", 0.8355, 0.0043, 0.5954], ["C", 0.666, 0.1664, 0.5957], ["C", 0.833, 0.5017, 0.5975], ["C", 0.9964, 0.8328, 0.5966], ["C", 0.0024, 0.336, 0.5961], ["Si", 0.1662, 0.6662, 0.5545], ["Si", 0.3315, 0.9985, 0.5526], ["Si", 0.1662, 0.1667, 0.5534], ["Si", 0.3327, 0.5003, 0.5535], ["Si", 0.4995, 0.8334, 0.5534], ["Si", 0.5004, 0.3332, 0.5531], ["Si", 0.6664, 0.668, 0.5543], ["Si", 0.8338, 0.0007, 0.5537], ["Si", 0.667, 0.1669, 0.5535], ["Si", 0.8337, 0.5007, 0.5545], ["Si", 0.9991, 0.8328, 0.5542], ["Si", 0.0006, 0.3342, 0.554], ["C", 0.1667, 0.5, 0.5397], ["C", 0.3333, 0.8333, 0.5397], ["C", 0.1667, 1.0, 0.5397], ["C", 0.3333, 0.3333, 0.5397], ["C", 0.5, 0.6667, 0.5397], ["C", 0.5, 0.1667, 0.5397], ["C", 0.6667, 0.5, 0.5397], ["C", 0.8333, 0.8333, 0.5397], ["C", 0.6667, 1.0, 0.5397], ["C", 0.8333, 0.3333, 0.5397], ["C", 0.0, 0.6667, 0.5397], ["C", 0.0, 0.1667, 0.5397], ["Si", 0.1667, 0.5, 0.4976], ["Si", 0.3333, 0.8333, 0.4976], ["Si", 0.1667, 1.0, 0.4976], ["Si", 0.3333, 0.3333, 0.4976], ["Si", 0.5, 0.6667, 0.4976], ["Si", 0.5, 0.1667, 0.4976], ["Si", 0.6667, 0.5, 0.4976], ["Si", 0.8333, 0.8333, 0.4976], ["Si", 0.6667, 1.0, 0.4976], ["Si", 0.8333, 0.3333, 0.4976], ["Si", 0.0, 0.6667, 0.4976], ["Si", 0.0, 0.1667, 0.4976], ["C", 0.1667, 0.6667, 0.4835], ["C", 0.3333, 0.0, 0.4835], ["C", 0.1667, 0.1667, 0.4835], ["C", 0.3333, 0.5, 0.4835], ["C", 0.5, 0.8333, 0.4835], ["C", 0.5, 0.3333, 0.4835], ["C", 0.6667, 0.6667, 0.4835], ["C", 0.8333, 0.0, 0.4835], ["C", 0.6667, 0.1667, 0.4835], ["C", 0.8333, 0.5, 0.4835], ["C", 0.0, 0.8333, 0.4835], ["C", 0.0, 0.3333, 0.4835], ["Si", 0.1667, 0.6667, 0.4415], ["Si", 0.3333, 0.0, 0.4415], ["Si", 0.1667, 0.1667, 0.4415], ["Si", 0.3333, 0.5, 0.4415], ["Si", 0.5, 0.8333, 0.4415], ["Si", 0.5, 0.3333, 0.4415], ["Si", 0.6667, 0.6667, 0.4415], ["Si", 0.8333, 0.0, 0.4415], ["Si", 0.6667, 0.1667, 0.4415], ["Si", 0.8333, 0.5, 0.4415], ["Si", 0.0, 0.8333, 0.4415], ["Si", 0.0, 0.3333, 0.4415], ["C", 1.0, 0.5, 0.4277], ["C", 0.1667, 0.8333, 0.4277], ["C", 0.0, 0.0, 0.4277], ["C", 0.1667, 0.3333, 0.4277], ["C", 0.3333, 0.6667, 0.4277], ["C", 0.3333, 0.1667, 0.4277], ["C", 0.5, 0.5, 0.4277], ["C", 0.6667, 0.8333, 0.4277], ["C", 0.5, 1.0, 0.4277], ["C", 0.6667, 0.3333, 0.4277], ["C", 0.8333, 0.6667, 0.4277], ["C", 0.8333, 0.1667, 0.4277], ["Si", 1.0, 0.5, 0.3855], ["Si", 0.1667, 0.8333, 0.3855], ["Si", 0.0, 0.0, 0.3855], ["Si", 0.1667, 0.3333, 0.3855], ["Si", 0.3333, 0.6667, 0.3855], ["Si", 0.3333, 0.1667, 0.3855], ["Si", 0.5, 0.5, 0.3855], ["Si", 0.6667, 0.8333, 0.3855], ["Si", 0.5, 1.0, 0.3855], ["Si", 0.6667, 0.3333, 0.3855], ["Si", 0.8333, 0.6667, 0.3855], ["Si", 0.8333, 0.1667, 0.3855], ["C", 0.1667, 0.6667, 0.3715], ["C", 0.3333, 0.0, 0.3715], ["C", 0.1667, 0.1667, 0.3715], ["C", 0.3333, 0.5, 0.3715], ["C", 0.5, 0.8333, 0.3715], ["C", 0.5, 0.3333, 0.3715], ["C", 0.6667, 0.6667, 0.3715], ["C", 0.8333, 0.0, 0.3715], ["C", 0.6667, 0.1667, 0.3715], ["C", 0.8333, 0.5, 0.3715], ["C", 0.0, 0.8333, 0.3715], ["C", 0.0, 0.3333, 0.3715], ["H", 0.1667, 0.6667, 0.3477], ["H", 0.3333, 0.0, 0.3477], ["H", 0.1667, 0.1667, 0.3477], ["H", 0.3333, 0.5, 0.3477], ["H", 0.5, 0.8333, 0.3477], ["H", 0.5, 0.3333, 0.3477], ["H", 0.6667, 0.6667, 0.3477], ["H", 0.8333, 0.0, 0.3477], ["H", 0.6667, 0.1667, 0.3477], ["H", 0.8333, 0.5, 0.3477], ["H", 0.0, 0.8333, 0.3477], ["H", 0.0, 0.3333, 0.3477], ["Si", 0.9997, 0.5135, 0.9986], ["Si", 0.1759, 0.8421, 1.0], ["Si", 0.9998, 0.0129, 0.9984], ["Si", 0.1701, 0.3361, 0.9998], ["Si", 0.3324, 0.6687, 0.9974], ["Si", 0.3363, 0.1719, 0.0014], ["Si", 0.4967, 0.497, 0.0005], ["Si", 0.6722, 0.8377, 0.0012], ["Si", 0.5008, 0.0046, 0.0018], ["Si", 0.6709, 0.3355, 0.9994], ["Si", 0.8319, 0.6671, 0.0009], ["Si", 0.825, 0.1604, 0.001], ["C", 0.1692, 0.6723, 0.0137], ["C", 0.3354, 0.0056, 0.0151], ["C", 0.1674, 0.169, 0.0148], ["C", 0.3333, 0.5036, 0.0138], ["C", 0.5011, 0.8349, 0.0129], ["C", 0.5039, 0.3358, 0.0147], ["C", 0.6645, 0.6661, 0.0132], ["C", 0.8346, 0.0025, 0.0159], ["C", 0.6661, 0.1685, 0.0151], ["C", 0.8336, 0.5036, 0.0149], ["C", 0.0025, 0.84, 0.0111], ["C", 0.9979, 0.3368, 0.0104], ["Si", 0.1671, 0.6675, 0.0556], ["Si", 0.3334, 0.0011, 0.0566], ["Si", 0.1664, 0.1666, 0.0562], ["Si", 0.3331, 0.5006, 0.0557], ["Si", 0.4999, 0.8332, 0.0556], ["Si", 0.5009, 0.3338, 0.0562], ["Si", 0.6658, 0.6659, 0.0559], ["Si", 0.8339, 0.0007, 0.0568], ["Si", 0.6665, 0.167, 0.0565], ["Si", 0.8334, 0.5005, 0.0562], ["Si", 0.0009, 0.835, 0.0551], ["Si", 0.9998, 0.3343, 0.0549], ["C", 0.1667, 0.5, 0.0699], ["C", 0.3333, 0.8333, 0.0699], ["C", 0.1667, 1.0, 0.0699], ["C", 0.3333, 0.3333, 0.0699], ["C", 0.5, 0.6667, 0.0699], ["C", 0.5, 0.1667, 0.0699], ["C", 0.6667, 0.5, 0.0699], ["C", 0.8333, 0.8333, 0.0699], ["C", 0.6667, 1.0, 0.0699], ["C", 0.8333, 0.3333, 0.0699], ["C", 0.0, 0.6667, 0.0699], ["C", 0.0, 0.1667, 0.0699], ["Si", 0.1667, 0.5, 0.112], ["Si", 0.3333, 0.8333, 0.112], ["Si", 0.1667, 1.0, 0.112], ["Si", 0.3333, 0.3333, 0.112], ["Si", 0.5, 0.6667, 0.112], ["Si", 0.5, 0.1667, 0.112], ["Si", 0.6667, 0.5, 0.112], ["Si", 0.8333, 0.8333, 0.112], ["Si", 0.6667, 1.0, 0.112], ["Si", 0.8333, 0.3333, 0.112], ["Si", 0.0, 0.6667, 0.112], ["Si", 0.0, 0.1667, 0.112], ["C", 0.1667, 0.6667, 0.126], ["C", 0.3333, 0.0, 0.126], ["C", 0.1667, 0.1667, 0.126], ["C", 0.3333, 0.5, 0.126], ["C", 0.5, 0.8333, 0.126], ["C", 0.5, 0.3333, 0.126], ["C", 0.6667, 0.6667, 0.126], ["C", 0.8333, 0.0, 0.126], ["C", 0.6667, 0.1667, 0.126], ["C", 0.8333, 0.5, 0.126], ["C", 0.0, 0.8333, 0.126], ["C", 0.0, 0.3333, 0.126], ["Si", 0.1667, 0.6667, 0.168], ["Si", 0.3333, 0.0, 0.168], ["Si", 0.1667, 0.1667, 0.168], ["Si", 0.3333, 0.5, 0.168], ["Si", 0.5, 0.8333, 0.168], ["Si", 0.5, 0.3333, 0.168], ["Si", 0.6667, 0.6667, 0.168], ["Si", 0.8333, 0.0, 0.168], ["Si", 0.6667, 0.1667, 0.168], ["Si", 0.8333, 0.5, 0.168], ["Si", 0.0, 0.8333, 0.168], ["Si", 0.0, 0.3333, 0.168], ["C", 1.0, 0.5, 0.1819], ["C", 0.1667, 0.8333, 0.1819], ["C", 0.0, 0.0, 0.1819], ["C", 0.1667, 0.3333, 0.1819], ["C", 0.3333, 0.6667, 0.1819], ["C", 0.3333, 0.1667, 0.1819], ["C", 0.5, 0.5, 0.1819], ["C", 0.6667, 0.8333, 0.1819], ["C", 0.5, 1.0, 0.1819], ["C", 0.6667, 0.3333, 0.1819], ["C", 0.8333, 0.6667, 0.1819], ["C", 0.8333, 0.1667, 0.1819], ["Si", 1.0, 0.5, 0.224], ["Si", 0.1667, 0.8333, 0.224], ["Si", 0.0, 0.0, 0.224], ["Si", 0.1667, 0.3333, 0.224], ["Si", 0.3333, 0.6667, 0.224], ["Si", 0.3333, 0.1667, 0.224], ["Si", 0.5, 0.5, 0.224], ["Si", 0.6667, 0.8333, 0.224], ["Si", 0.5, 1.0, 0.224], ["Si", 0.6667, 0.3333, 0.224], ["Si", 0.8333, 0.6667, 0.224], ["Si", 0.8333, 0.1667, 0.224], ["C", 0.1667, 0.6667, 0.2381], ["C", 0.3333, 0.0, 0.2381], ["C", 0.1667, 0.1667, 0.2381], ["C", 0.3333, 0.5, 0.2381], ["C", 0.5, 0.8333, 0.2381], ["C", 0.5, 0.3333, 0.2381], ["C", 0.6667, 0.6667, 0.2381], ["C", 0.8333, 0.0, 0.2381], ["C", 0.6667, 0.1667, 0.2381], ["C", 0.8333, 0.5, 0.2381], ["C", 0.0, 0.8333, 0.2381], ["C", 0.0, 0.3333, 0.2381], ["H", 0.1667, 0.6667, 0.2619], ["H", 0.3333, 0.0, 0.2619], ["H", 0.1667, 0.1667, 0.2619], ["H", 0.3333, 0.5, 0.2619], ["H", 0.5, 0.8333, 0.2619], ["H", 0.5, 0.3333, 0.2619], ["H", 0.6667, 0.6667, 0.2619], ["H", 0.8333, 0.0, 0.2619], ["H", 0.6667, 0.1667, 0.2619], ["H", 0.8333, 0.5, 0.2619], ["H", 0.0, 0.8333, 0.2619], ["H", 0.0, 0.3333, 0.2619], ["O", 0.843, 0.1782, 0.6458], ["N", 0.2751, 0.016, 0.7641], ["O", 0.8695, 0.0688, 0.7039], ["O", 0.1823, 0.3312, 0.646], ["O", 0.5299, 0.5261, 0.8432], ["N", 0.2481, 0.0933, 0.8156], ["Y", 0.6151, 0.673, 0.6685], ["B", 0.9275, 0.627, 0.9489], ["O", 0.2078, 0.2914, 0.7058], ["Y", 0.7893, 0.1445, 0.7471], ["O", 0.1159, 0.4987, 0.7097], ["N", 0.9781, 0.0502, 0.9607], ["B", 0.3385, 0.1691, 0.8407], ["O", 0.9786, 0.6577, 0.6976], ["N", 0.994, 0.5494, 0.961], ["N", 0.5709, 0.9397, 0.721], ["O", 0.7733, 0.4938, 0.7431], ["B", 0.0641, 0.1969, 0.9479], ["O", 0.5194, 0.7999, 0.8207], ["Y", 0.9337, 0.5938, 0.8677], ["Y", 0.0474, 0.4125, 0.801], ["O", 0.8413, 0.1601, 0.8128], ["O", 0.4822, 0.4784, 0.6443], ["B", 0.3351, 0.3259, 0.961], ["Y", 0.7067, 0.741, 0.8329], ["Y", 0.2459, 0.4417, 0.741], ["O", 0.7079, 0.4235, 0.8912], ["Y", 0.6653, 0.6273, 0.7432], ["O", 0.6619, 0.8728, 0.6463], ["O", 0.7796, 0.9728, 0.9211], ["B", 0.9141, 0.1393, 0.8334], ["O", 0.0145, 0.2408, 0.9244], ["O", 0.4884, 0.2526, 0.8383], ["Y", 0.0246, 0.2904, 0.6803], ["O", 0.8613, 0.7679, 0.8721], ["O", 0.1997, 0.5958, 0.7722], ["O", 0.4738, 0.0129, 0.6442], ["O", 0.348, 0.6727, 0.647], ["O", 0.0052, 0.0086, 0.6464], ["Y", 0.6619, 0.0776, 0.6767], ["Y", 0.7879, 0.7672, 0.9186], ["B", 0.2114, 0.9404, 0.7364], ["O", 0.1159, 0.9709, 0.7222], ["O", 0.792, 0.1215, 0.9646], ["O", 0.3629, 0.9205, 0.9205], ["Y", 0.0745, 0.959, 0.855], ["O", 0.5138, 0.9771, 0.8528], ["B", 0.3576, 0.9407, 0.9497], ["O", 0.677, 0.6335, 0.7907], ["O", 0.4452, 0.4669, 0.7574], ["O", 0.3209, 0.6691, 0.9617], ["O", 0.5987, 0.4944, 0.6981], ["O", 0.701, 0.1988, 0.8971], ["B", 0.5184, 0.804, 0.7147], ["Y", 0.6284, 0.1701, 0.8186], ["O", 0.3254, 0.4606, 0.8951], ["O", 0.959, 0.6858, 0.9211], ["Y", 0.4029, 0.8788, 0.7645], ["B", 0.9558, 0.7488, 0.7996], ["O", 0.6603, 0.3206, 0.6465], ["B", 0.2828, 0.0072, 0.7957], ["O", 0.4848, 0.0084, 0.9653], ["Y", 0.7811, 0.4562, 0.6845], ["O", 0.0028, 0.4933, 0.649], ["O", 0.9848, 0.7641, 0.7698], ["O", 0.465, 0.6666, 0.711], ["O", 0.9466, 0.8687, 0.8121], ["B", 0.815, 0.0001, 0.9519], ["O", 0.3408, 0.147, 0.6435], ["Y", 0.4895, 0.396, 0.8804], ["O", 0.654, 0.348, 0.7867], ["Y", 0.5014, 0.42, 0.8002], ["O", 0.3879, 0.7103, 0.8915], ["O", 0.2843, 0.1736, 0.8683], ["O", 0.6048, 0.0646, 0.7762], ["Y", 0.029, 0.6129, 0.7426], ["N", 0.0048, 0.14, 0.8527], ["O", 0.1412, 0.5116, 0.8428], ["B", 0.8347, 0.945, 0.7193], ["O", 0.8295, 0.6591, 0.9637], ["O", 0.3419, 0.1986, 0.9645], ["O", 0.1591, 0.8334, 0.6475], ["O", 0.8411, 0.9534, 0.75], ["O", 0.5654, 0.6359, 0.9037], ["Y", 0.1867, 0.6793, 0.9251], ["O", 0.3199, 0.9095, 0.8076], ["Y", 0.5816, 0.9595, 0.9013], ["Y", 0.1825, 0.6701, 0.676], ["O", 0.7109, 0.8565, 0.9656], ["O", 0.8161, 0.6709, 0.6489], ["O", 0.4535, 0.1321, 0.6868], ["O", 0.4632, 0.458, 0.9643], ["O", 0.7931, 0.2682, 0.7045], ["Y", 0.0653, 0.0359, 0.7709], ["O", 0.8759, 0.3774, 0.7683], ["O", 0.9508, 0.6435, 0.8176], ["O", 0.218, 0.8676, 0.9633], ["O", 0.7897, 0.8122, 0.7055], ["N", 0.1958, 0.3172, 0.9621], ["Y", 0.0038, 0.8621, 0.6787], ["O", 0.6924, 0.3321, 0.9642], ["O", 0.6835, 0.9046, 0.8614], ["O", 0.7901, 0.3374, 0.8515], ["O", 0.0161, 0.4803, 0.9], ["O", 0.084, 0.2637, 0.7713], ["B", 0.427, 0.6064, 0.8971], ["Y", 0.8524, 0.3248, 0.935], ["B", 0.5772, 0.8964, 0.8434], ["O", 0.1476, 0.7943, 0.8683], ["B", 0.728, 0.3142, 0.8791], ["O", 0.2384, 0.8303, 0.7268], ["Y", 0.3827, 0.3128, 0.6804], ["B", 0.761, 0.4057, 0.7663], ["Y", 0.1004, 0.3497, 0.8804], ["Y", 0.2892, 0.7484, 0.8433], ["B", 0.4223, 0.0964, 0.6585]]}, "structure_after_r2scan": {"lattice_angstrom": [[9.228, 5.328, 0.0], [-9.228, 5.328, 0.0], [0.0, 0.0, 44.957]], "sites_fractional": [["Si", 0.9986, 0.4961, 0.6111], ["Si", 0.1638, 0.8293, 0.6103], ["Si", 0.0009, 0.0012, 0.6109], ["Si", 0.1691, 0.3338, 0.6096], ["Si", 0.3359, 0.6658, 0.6102], ["Si", 0.3325, 0.1616, 0.6068], ["Si", 0.4932, 0.4928, 0.6086], ["Si", 0.6666, 0.8428, 0.6101], ["Si", 0.4956, 0.9991, 0.6064], ["Si", 0.6651, 0.3309, 0.61], ["Si", 0.8319, 0.6666, 0.6109], ["Si", 0.8361, 0.1679, 0.6096], ["C", 0.1659, 0.6639, 0.5968], ["C", 0.3283, 0.9947, 0.5941], ["C", 0.1673, 0.1655, 0.5957], ["C", 0.3329, 0.4999, 0.5949], ["C", 0.4989, 0.8343, 0.5952], ["C", 0.4992, 0.3302, 0.5949], ["C", 0.6638, 0.6677, 0.5977], ["C", 0.8354, 0.0016, 0.5957], ["C", 0.6667, 0.1655, 0.5955], ["C", 0.8326, 0.4997, 0.5969], ["C", 0.9985, 0.8321, 0.5966], ["C", 0.0009, 0.3334, 0.5958], ["Si", 0.1661, 0.6657, 0.5543], ["Si", 0.3316, 0.9983, 0.5527], ["Si", 0.1664, 0.1663, 0.5536], ["Si", 0.3328, 0.5, 0.5534], ["Si", 0.4998, 0.8332, 0.5533], ["Si", 0.5, 0.3329, 0.5532], ["Si", 0.6662, 0.6673, 0.5544], ["Si", 0.8338, 0.0002, 0.5538], ["Si", 0.6672, 0.1668, 0.5535], ["Si", 0.8335, 0.5002, 0.5543], ["Si", 0.9996, 0.8329, 0.5542], ["Si", 0.0003, 0.3336, 0.5539], ["C", 0.1667, 0.5, 0.5397], ["C", 0.3333, 0.8333, 0.5397], ["C", 0.1667, 1.0, 0.5397], ["C", 0.3333, 0.3333, 0.5397], ["C", 0.5, 0.6667, 0.5397], ["C", 0.5, 0.1667, 0.5397], ["C", 0.6667, 0.5, 0.5397], ["C", 0.8333, 0.8333, 0.5397], ["C", 0.6667, 1.0, 0.5397], ["C", 0.8333, 0.3333, 0.5397], ["C", 0.0, 0.6667, 0.5397], ["C", 0.0, 0.1667, 0.5397], ["Si", 0.1667, 0.5, 0.4976], ["Si", 0.3333, 0.8333, 0.4976], ["Si", 0.1667, 1.0, 0.4976], ["Si", 0.3333, 0.3333, 0.4976], ["Si", 0.5, 0.6667, 0.4976], ["Si", 0.5, 0.1667, 0.4976], ["Si", 0.6667, 0.5, 0.4976], ["Si", 0.8333, 0.8333, 0.4976], ["Si", 0.6667, 1.0, 0.4976], ["Si", 0.8333, 0.3333, 0.4976], ["Si", 0.0, 0.6667, 0.4976], ["Si", 0.0, 0.1667, 0.4976], ["C", 0.1667, 0.6667, 0.4835], ["C", 0.3333, 0.0, 0.4835], ["C", 0.1667, 0.1667, 0.4835], ["C", 0.3333, 0.5, 0.4835], ["C", 0.5, 0.8333, 0.4835], ["C", 0.5, 0.3333, 0.4835], ["C", 0.6667, 0.6667, 0.4835], ["C", 0.8333, 0.0, 0.4835], ["C", 0.6667, 0.1667, 0.4835], ["C", 0.8333, 0.5, 0.4835], ["C", 0.0, 0.8333, 0.4835], ["C", 0.0, 0.3333, 0.4835], ["Si", 0.1667, 0.6667, 0.4415], ["Si", 0.3333, 0.0, 0.4415], ["Si", 0.1667, 0.1667, 0.4415], ["Si", 0.3333, 0.5, 0.4415], ["Si", 0.5, 0.8333, 0.4415], ["Si", 0.5, 0.3333, 0.4415], ["Si", 0.6667, 0.6667, 0.4415], ["Si", 0.8333, 0.0, 0.4415], ["Si", 0.6667, 0.1667, 0.4415], ["Si", 0.8333, 0.5, 0.4415], ["Si", 0.0, 0.8333, 0.4415], ["Si", 0.0, 0.3333, 0.4415], ["C", 1.0, 0.5, 0.4277], ["C", 0.1667, 0.8333, 0.4277], ["C", 0.0, 0.0, 0.4277], ["C", 0.1667, 0.3333, 0.4277], ["C", 0.3333, 0.6667, 0.4277], ["C", 0.3333, 0.1667, 0.4277], ["C", 0.5, 0.5, 0.4277], ["C", 0.6667, 0.8333, 0.4277], ["C", 0.5, 1.0, 0.4277], ["C", 0.6667, 0.3333, 0.4277], ["C", 0.8333, 0.6667, 0.4277], ["C", 0.8333, 0.1667, 0.4277], ["Si", 1.0, 0.5, 0.3855], ["Si", 0.1667, 0.8333, 0.3855], ["Si", 0.0, 0.0, 0.3855], ["Si", 0.1667, 0.3333, 0.3855], ["Si", 0.3333, 0.6667, 0.3855], ["Si", 0.3333, 0.1667, 0.3855], ["Si", 0.5, 0.5, 0.3855], ["Si", 0.6667, 0.8333, 0.3855], ["Si", 0.5, 1.0, 0.3855], ["Si", 0.6667, 0.3333, 0.3855], ["Si", 0.8333, 0.6667, 0.3855], ["Si", 0.8333, 0.1667, 0.3855], ["C", 0.1667, 0.6667, 0.3715], ["C", 0.3333, 0.0, 0.3715], ["C", 0.1667, 0.1667, 0.3715], ["C", 0.3333, 0.5, 0.3715], ["C", 0.5, 0.8333, 0.3715], ["C", 0.5, 0.3333, 0.3715], ["C", 0.6667, 0.6667, 0.3715], ["C", 0.8333, 0.0, 0.3715], ["C", 0.6667, 0.1667, 0.3715], ["C", 0.8333, 0.5, 0.3715], ["C", 0.0, 0.8333, 0.3715], ["C", 0.0, 0.3333, 0.3715], ["H", 0.1667, 0.6667, 0.3477], ["H", 0.3333, 0.0, 0.3477], ["H", 0.1667, 0.1667, 0.3477], ["H", 0.3333, 0.5, 0.3477], ["H", 0.5, 0.8333, 0.3477], ["H", 0.5, 0.3333, 0.3477], ["H", 0.6667, 0.6667, 0.3477], ["H", 0.8333, 0.0, 0.3477], ["H", 0.6667, 0.1667, 0.3477], ["H", 0.8333, 0.5, 0.3477], ["H", 0.0, 0.8333, 0.3477], ["H", 0.0, 0.3333, 0.3477], ["Si", 0.9996, 0.5103, 0.9987], ["Si", 0.1755, 0.8394, 0.9997], ["Si", 0.9997, 0.0093, 0.9987], ["Si", 0.1698, 0.3342, 0.9998], ["Si", 0.3325, 0.6664, 0.9976], ["Si", 0.3362, 0.17, 0.0012], ["Si", 0.4966, 0.4954, 0.0004], ["Si", 0.6715, 0.8352, 0.0012], ["Si", 0.5005, 0.0023, 0.0015], ["Si", 0.6706, 0.3335, 0.9991], ["Si", 0.8323, 0.6653, 0.0008], ["Si", 0.8245, 0.1572, 0.0007], ["C", 0.1691, 0.6703, 0.0136], ["C", 0.335, 0.0038, 0.0147], ["C", 0.1673, 0.1673, 0.0148], ["C", 0.3333, 0.5019, 0.0138], ["C", 0.5011, 0.8334, 0.0129], ["C", 0.5039, 0.334, 0.0144], ["C", 0.6646, 0.6642, 0.0131], ["C", 0.8341, 0.0001, 0.0159], ["C", 0.6658, 0.1664, 0.0147], ["C", 0.8332, 0.5018, 0.0147], ["C", 0.0026, 0.8378, 0.011], ["C", 0.9975, 0.3343, 0.0103], ["Si", 0.167, 0.6672, 0.0556], ["Si", 0.3333, 0.0009, 0.0564], ["Si", 0.1663, 0.1662, 0.0561], ["Si", 0.333, 0.5003, 0.0557], ["Si", 0.5, 0.8329, 0.0555], ["Si", 0.5011, 0.3334, 0.0561], ["Si", 0.6656, 0.6653, 0.0559], ["Si", 0.8336, 0.0003, 0.0568], ["Si", 0.6663, 0.1665, 0.0563], ["Si", 0.8331, 0.5, 0.0561], ["Si", 0.001, 0.8345, 0.0551], ["Si", 0.9995, 0.3336, 0.0549], ["C", 0.1667, 0.5, 0.0699], ["C", 0.3333, 0.8333, 0.0699], ["C", 0.1667, 1.0, 0.0699], ["C", 0.3333, 0.3333, 0.0699], ["C", 0.5, 0.6667, 0.0699], ["C", 0.5, 0.1667, 0.0699], ["C", 0.6667, 0.5, 0.0699], ["C", 0.8333, 0.8333, 0.0699], ["C", 0.6667, 1.0, 0.0699], ["C", 0.8333, 0.3333, 0.0699], ["C", 0.0, 0.6667, 0.0699], ["C", 0.0, 0.1667, 0.0699], ["Si", 0.1667, 0.5, 0.112], ["Si", 0.3333, 0.8333, 0.112], ["Si", 0.1667, 1.0, 0.112], ["Si", 0.3333, 0.3333, 0.112], ["Si", 0.5, 0.6667, 0.112], ["Si", 0.5, 0.1667, 0.112], ["Si", 0.6667, 0.5, 0.112], ["Si", 0.8333, 0.8333, 0.112], ["Si", 0.6667, 1.0, 0.112], ["Si", 0.8333, 0.3333, 0.112], ["Si", 0.0, 0.6667, 0.112], ["Si", 0.0, 0.1667, 0.112], ["C", 0.1667, 0.6667, 0.126], ["C", 0.3333, 0.0, 0.126], ["C", 0.1667, 0.1667, 0.126], ["C", 0.3333, 0.5, 0.126], ["C", 0.5, 0.8333, 0.126], ["C", 0.5, 0.3333, 0.126], ["C", 0.6667, 0.6667, 0.126], ["C", 0.8333, 0.0, 0.126], ["C", 0.6667, 0.1667, 0.126], ["C", 0.8333, 0.5, 0.126], ["C", 0.0, 0.8333, 0.126], ["C", 0.0, 0.3333, 0.126], ["Si", 0.1667, 0.6667, 0.168], ["Si", 0.3333, 0.0, 0.168], ["Si", 0.1667, 0.1667, 0.168], ["Si", 0.3333, 0.5, 0.168], ["Si", 0.5, 0.8333, 0.168], ["Si", 0.5, 0.3333, 0.168], ["Si", 0.6667, 0.6667, 0.168], ["Si", 0.8333, 0.0, 0.168], ["Si", 0.6667, 0.1667, 0.168], ["Si", 0.8333, 0.5, 0.168], ["Si", 0.0, 0.8333, 0.168], ["Si", 0.0, 0.3333, 0.168], ["C", 1.0, 0.5, 0.1819], ["C", 0.1667, 0.8333, 0.1819], ["C", 0.0, 0.0, 0.1819], ["C", 0.1667, 0.3333, 0.1819], ["C", 0.3333, 0.6667, 0.1819], ["C", 0.3333, 0.1667, 0.1819], ["C", 0.5, 0.5, 0.1819], ["C", 0.6667, 0.8333, 0.1819], ["C", 0.5, 1.0, 0.1819], ["C", 0.6667, 0.3333, 0.1819], ["C", 0.8333, 0.6667, 0.1819], ["C", 0.8333, 0.1667, 0.1819], ["Si", 1.0, 0.5, 0.224], ["Si", 0.1667, 0.8333, 0.224], ["Si", 0.0, 0.0, 0.224], ["Si", 0.1667, 0.3333, 0.224], ["Si", 0.3333, 0.6667, 0.224], ["Si", 0.3333, 0.1667, 0.224], ["Si", 0.5, 0.5, 0.224], ["Si", 0.6667, 0.8333, 0.224], ["Si", 0.5, 1.0, 0.224], ["Si", 0.6667, 0.3333, 0.224], ["Si", 0.8333, 0.6667, 0.224], ["Si", 0.8333, 0.1667, 0.224], ["C", 0.1667, 0.6667, 0.2381], ["C", 0.3333, 0.0, 0.2381], ["C", 0.1667, 0.1667, 0.2381], ["C", 0.3333, 0.5, 0.2381], ["C", 0.5, 0.8333, 0.2381], ["C", 0.5, 0.3333, 0.2381], ["C", 0.6667, 0.6667, 0.2381], ["C", 0.8333, 0.0, 0.2381], ["C", 0.6667, 0.1667, 0.2381], ["C", 0.8333, 0.5, 0.2381], ["C", 0.0, 0.8333, 0.2381], ["C", 0.0, 0.3333, 0.2381], ["H", 0.1667, 0.6667, 0.2619], ["H", 0.3333, 0.0, 0.2619], ["H", 0.1667, 0.1667, 0.2619], ["H", 0.3333, 0.5, 0.2619], ["H", 0.5, 0.8333, 0.2619], ["H", 0.5, 0.3333, 0.2619], ["H", 0.6667, 0.6667, 0.2619], ["H", 0.8333, 0.0, 0.2619], ["H", 0.6667, 0.1667, 0.2619], ["H", 0.8333, 0.5, 0.2619], ["H", 0.0, 0.8333, 0.2619], ["H", 0.0, 0.3333, 0.2619], ["O", 0.8403, 0.1722, 0.6459], ["N", 0.2871, 0.0001, 0.764], ["O", 0.8749, 0.0508, 0.7041], ["O", 0.1781, 0.3339, 0.6452], ["O", 0.5358, 0.5048, 0.8427], ["N", 0.254, 0.0707, 0.8155], ["Y", 0.632, 0.6661, 0.6684], ["B", 0.9269, 0.6185, 0.9489], ["O", 0.2192, 0.278, 0.7042], ["Y", 0.7903, 0.1238, 0.7472], ["O", 0.118, 0.4804, 0.7088], ["N", 0.9785, 0.0446, 0.9609], ["B", 0.3449, 0.1476, 0.8404], ["O", 0.984, 0.6479, 0.6978], ["N", 0.9934, 0.5417, 0.9609], ["N", 0.576, 0.9165, 0.7215], ["O", 0.7849, 0.4778, 0.7439], ["B", 0.0644, 0.1902, 0.9481], ["O", 0.5202, 0.7787, 0.8207], ["Y", 0.9322, 0.5785, 0.868], ["Y", 0.0615, 0.3916, 0.7996], ["O", 0.852, 0.1417, 0.8117], ["O", 0.4831, 0.4755, 0.6448], ["B", 0.3348, 0.3246, 0.9608], ["Y", 0.7098, 0.7219, 0.8327], ["Y", 0.2577, 0.4273, 0.7395], ["O", 0.7102, 0.4037, 0.8905], ["Y", 0.675, 0.6078, 0.7423], ["O", 0.6622, 0.8617, 0.6466], ["O", 0.781, 0.9617, 0.921], ["B", 0.9221, 0.1215, 0.833], ["O", 0.0144, 0.2316, 0.9243], ["O", 0.4946, 0.2321, 0.8378], ["Y", 0.0285, 0.268, 0.6803], ["O", 0.8627, 0.7526, 0.8719], ["O", 0.2097, 0.5779, 0.7709], ["O", 0.4801, 0.008, 0.6438], ["O", 0.347, 0.6704, 0.6462], ["O", 0.0064, 0.0043, 0.647], ["Y", 0.6616, 0.0539, 0.6769], ["Y", 0.787, 0.7558, 0.9184], ["B", 0.2225, 0.9249, 0.7364], ["O", 0.1259, 0.9553, 0.7226], ["O", 0.7924, 0.1158, 0.9642], ["O", 0.3637, 0.9082, 0.9203], ["Y", 0.0788, 0.9425, 0.8553], ["O", 0.5165, 0.9585, 0.8524], ["B", 0.3573, 0.9322, 0.9495], ["O", 0.6799, 0.6162, 0.79], ["O", 0.4538, 0.4419, 0.7558], ["O", 0.3223, 0.6658, 0.9618], ["O", 0.6184, 0.4854, 0.6974], ["O", 0.7031, 0.1802, 0.8969], ["B", 0.5236, 0.7802, 0.7156], ["Y", 0.639, 0.154, 0.8188], ["O", 0.3276, 0.4415, 0.8944], ["O", 0.9559, 0.6717, 0.9205], ["Y", 0.4075, 0.8551, 0.7652], ["B", 0.9584, 0.7334, 0.8001], ["O", 0.6565, 0.3206, 0.6461], ["B", 0.2871, 0.9837, 0.7956], ["O", 0.4841, 0.0043, 0.965], ["Y", 0.796, 0.4404, 0.6831], ["O", 0.9969, 0.4904, 0.6481], ["O", 0.9949, 0.7481, 0.7706], ["O", 0.4748, 0.6437, 0.7113], ["O", 0.9498, 0.8545, 0.812], ["B", 0.8163, 0.9931, 0.952], ["O", 0.3467, 0.1423, 0.6441], ["Y", 0.4915, 0.3755, 0.8803], ["O", 0.663, 0.3294, 0.7867], ["Y", 0.5086, 0.4, 0.7994], ["O", 0.3877, 0.6917, 0.8917], ["O", 0.2907, 0.1538, 0.8679], ["O", 0.6081, 0.0427, 0.777], ["Y", 0.0385, 0.5982, 0.7422], ["N", 0.0114, 0.1235, 0.8528], ["O", 0.1494, 0.4912, 0.8417], ["B", 0.8429, 0.9292, 0.72], ["O", 0.8326, 0.6571, 0.9634], ["O", 0.341, 0.1967, 0.9642], ["O", 0.1632, 0.827, 0.6472], ["O", 0.8508, 0.9405, 0.7506], ["O", 0.5669, 0.6193, 0.903], ["Y", 0.1856, 0.6687, 0.9253], ["O", 0.3115, 0.8768, 0.8072], ["Y", 0.5812, 0.942, 0.9016], ["Y", 0.182, 0.6557, 0.6752], ["O", 0.7109, 0.8508, 0.9656], ["O", 0.8266, 0.6704, 0.6481], ["O", 0.4585, 0.119, 0.687], ["O", 0.4623, 0.4571, 0.9642], ["O", 0.7935, 0.2462, 0.7045], ["Y", 0.0753, 0.0187, 0.771], ["O", 0.8854, 0.3579, 0.7685], ["O", 0.9433, 0.6261, 0.8187], ["O", 0.2171, 0.8624, 0.9627], ["O", 0.7991, 0.7973, 0.7063], ["N", 0.195, 0.3139, 0.9619], ["Y", 0.0133, 0.8558, 0.6784], ["O", 0.692, 0.3292, 0.9638], ["O", 0.6841, 0.8838, 0.8615], ["O", 0.7987, 0.3186, 0.8517], ["O", 0.0185, 0.4686, 0.8995], ["O", 0.1029, 0.2491, 0.7708], ["B", 0.4274, 0.5876, 0.8969], ["Y", 0.8498, 0.3163, 0.935], ["B", 0.5782, 0.8756, 0.8435], ["O", 0.149, 0.7745, 0.8687], ["B", 0.7321, 0.2951, 0.8787], ["O", 0.2471, 0.8126, 0.7268], ["Y", 0.4054, 0.3083, 0.6813], ["B", 0.7723, 0.389, 0.7668], ["Y", 0.0999, 0.3349, 0.8804], ["Y", 0.2906, 0.7273, 0.844], ["B", 0.4273, 0.088, 0.6584]]}, "definitions": "The barrier for holes is the channel's valence edge less the insulator's, and that for electrons is the insulator's conduction edge less the channel's. By our own rule, the glass's valence edge passes over one filled level for every 20 anions, which in oxides usually puts it 0.2 to 0.7 eV under the highest, and with nitrogen can put it further. Its conduction edge passes over up to as many empty levels that are spread over fewer than ten atoms.", "run_times": ["r²SCAN and HSE06 on the channel's crystal (8 atoms): 8 s on 16 vCPUs (Intel Xeon).", "melt, quench and vibrations of the glass with PET-MAD, 6 runs (109 atoms): 1,598 to 2,166 s each on 4 vCPUs (AMD EPYC).", "r²SCAN relaxation of the glass in the DFT code, 6 runs (109 atoms): 165 to 963 s each on 16 vCPUs (AMD EPYC, Intel Xeon).", "levels of the glass in the DFT code, once with HSE06 and twice with dielectric-dependent PBE0, 6 runs (109 atoms): 217 to 630 s each on 16 vCPUs (AMD EPYC, Intel Xeon).", "melt and quench of the insulator on the channel with PET-MAD, 10 runs (284 atoms): 657 to 2,037 s each on 16 vCPUs (AMD EPYC, Intel Xeon).", "r²SCAN relaxation of the stack in the DFT code, 10 runs (380 atoms): 227 to 508 s each on 16 vCPUs (AMD EPYC, Intel Xeon)."]}